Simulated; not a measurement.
{"formula": "Ge", "space_group": "Fd-3m", "property": "sound speeds, the Debye temperature, and rough estimates of the thermal conductivity", "method": {"name": "Christoffel's equation for sound, starting from the crystal as relaxed in rev-vdW-DF2", "program": "VASP 6.6.1", "run_in": "rev-vdW-DF2", "by_quantity": ["Debye temperature, longitudinal speed of sound, transverse speed of sound: rev-vdW-DF2, from the elastic constants"], "in_general": "The elastic constants, from strained cells in the ground state's own method, give the speeds and the Debye temperature. Cahill's model gives the conductivity of a glass, and Slack's formula a rough one for the crystal, with no scattering calculated and the anharmonicity guessed from Poisson's ratio. In our test on 51 measured crystals, with r²SCAN's elastic constants, Slack's was typically off by a factor of 2.6, either way. The ground state's own program gives the stresses. Our own scripts fit the elastic constants to them, and apply the published formulas."}, "structure": {"origin_choice": 2, "cell": {"a": 5.726}, "sites": [["Ge", "8a", 0.125, 0.125, 0.125]], "relaxed_in": "rev-vdW-DF2", "starting_structure": "a measured one from the Crystallography Open Database"}, "values": {"longitudinal_sound_speed_of_a_polycrystal_in_km/s": 4.89, "shear_sound_speed_of_a_polycrystal_in_km/s": 3.0, "Debye_mean_of_the_sound_speeds_in_km/s": 3.29, "highest_sound_speed_in_any_direction_in_km/s": 5.17, "lowest_sound_speed_in_any_direction_in_km/s": 2.56, "acoustic_impedance_of_a_polycrystal_in_MRayl": 25.1, "Debye_temperature_from_the_elastic_constants_in_K": 342, "least_lattice_thermal_conductivity_at_300_K_by_Cahill's_model_in_W/(m_K)": 0.68, "lattice_thermal_conductivity_at_300_K_by_Slack's_formula_in_W/(m_K)": null}, "notes_on_the_results": {"notes": ["Sound, from the elastic constants by VASP's rev-vdW-DF2: in a polycrystal 4.89 km/s lengthwise and 3.00 in shear, from a bulk modulus of 61.3 GPa, a shear modulus of 46.1 GPa and a density of 5.14 g/cm³. Its acoustic impedance is 25.1 MRayl.", "The three waves' speeds in km/s are 4.55, 3.33 and 3.33 along a. Over all directions they range from 2.56 to 5.17.", "Debye temperature: 342 K, from a mean speed of 3.29 km/s, which is over the single crystal's directions and weights the slowest waves most.", "Cahill's model gives 0.68 W/(m K) at 300 K for the conductivity that its lattice would have as a glass, which is roughly the least that it could have.", "In rev-vdW-DF2 it is a metal, whose electrons carry and scatter heat, so Slack's estimate is left out."]}, "run_times": {"this_calculation": ["The learned potential PET-OMat, finite-difference Hessian to precondition DFT's relaxation, 2 runs (2 atoms): 7 to 8 s each on 4 vCPUs (AMD EPYC).", "VASP, rev-vdW-DF2 relaxation in a fixed cell for the elastic constants, 2 runs (2 atoms, 20×20×20 k-mesh, 3 steps): 2.7 to 3.0 min each on 16 vCPUs (AMD EPYC).", "Together these used 92 vCPU-minutes."]}}